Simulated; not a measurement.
{"step": "Ir(acac)3* → Ir(acac)2* + acac*", "covered_by": "Al*, 8 in the cell, or 4.4 a nm²", "abbreviations": {"acac": "acetylacetonate, C5H7O2"}, "face": "Ir(211)", "about": "Part of a network of reactions for the thermal atomic layer deposition of Ir on itself. The slab was cut from the crystal at rev-vdW-DF2's lattice (a = 3.859 Å), and is 8.5 Å thick, with its lowest 50% of atoms held. It has (111) terraces three atoms wide, between (100) steps. In rev-vdW-DF2's tests of this slab with Cl, CO and an adatom, a finer k-mesh than the energies' moved an energy of adsorption by up to 0.008 eV (0.4%), a wider cell (where the site was the same) by 0.009 eV (0.5%), and more held layers by 0.02 eV (1.2%), where the percentages are of those energies' mean size.", "method": "Plane-wave PAW DFT in our DFT code. rev-vdW-DF2 made the structures and vibrations, from starts that learned potentials proposed, and r²SCAN+rVV10, optB88-vdW and RPBE are single points on those structures. optB88-vdW is close kin to rev-vdW-DF2, so their agreement shows little. RPBE has no dispersion, so it binds large fragments too weakly, to the slab and to each other. A star marks what is adsorbed. Energies are electronic, with no zero-point energy unless they say so. PET-MAD ran with D3 dispersion. The slab is Ir120, with its lowest 60 atoms held, in a cell of 1.82 nm² by 30 Å, with a dipole correction. Its k-mesh is 2×2 shifted for structures and 2×2 shifted for energies, which are extrapolated from a Gaussian smearing of 0.2 eV. Each energy had a search for lower electronic states. rev-vdW-DF2's also tested for a magnet, and the other methods have spin only where it found one. In a bond or a structure the slab's atoms are marked (s) and the layer's (l), and z is from the slab's highest atom under the layer alone. Atoms count as bonded within 1.22 times the sum of their covalent radii plus 0.1 Å, and hollows of different stacking aren't told apart. Wavenumbers are with the slab held still, so by the reduced mass the stretch of a bond to one of its atoms is too low, by up to about half where that atom is much the lighter. The layer is held still too, so the stretch of a heavy atom's bond to one of its light atoms can be several times too low. The layer serves as the surface. Its atoms stay near their places in the lowest arrangement found in which all touch the slab, and none of the slab's moves by over about 1.8 Å. Each energy is taken against that layer alone. Whatever the equation names is added to the whole layer. Whether such a layer would form, or last at a process's temperature, isn't tested here. Each reactant and product is at its lowest found, in a cell of its own with the whole layer. But Ir(acac)3* was sought by landing the free molecule, so a lower form may lie behind a barrier. A path may pass through such a form, and the values still count from the given one.", "the_layer_alone_in_rev-vdW-DF2": {"copies_by_their_bonds": {"Al to 5 Ir": 8}, "contacts_of_bonding_length_between_copies": {"Al–Al": 6}}, "search": "The learned potential PET-MAD began 64 scans, and refined the lowest. DFT tried 1 of its lowest paths, and a lower one may exist. Moves between sites are taken to be faster than the step.", "known_errors": ["Against 15 barriers of small molecules on Ru, Rh, Ir and NiAl, derived from measurements (three are those of functionals that match molecular beams, one of them RPBE), the mean absolute error was 0.41 eV (46% of the mean size) in rev-vdW-DF2, 0.50 (55%) in r²SCAN+rVV10, 0.35 (39%) in optB88-vdW and 0.16 (18%) in RPBE. On average rev-vdW-DF2 put the 7 from the gas 0.56 eV (77%) too low, the 5 splittings on the surface 0.29 eV (31%) too low and the 3 recombinations 0.28 eV (22%) too high. In rev-vdW-DF2, 29 differences between them of over 0.2 eV (0.87 on average) were 58% off, and 86% had the right sign. So rev-vdW-DF2 missed our pass mark (0.2 eV and 25%, with differences under 50% off and 85% right in sign). RPBE met it. Trends between faces are barely tested. No measured case had a halogen, a precursor or a large ligand, or was on Mo or a silicide.", "In all 26 whole reactions that were checked against tabulated enthalpies (of metal halides, carbonyls and RuO₄), all four methods put the way from the gaseous precursor to the film too far uphill, by a mean 1.6 to 1.9 eV a molecule (47% to 57% of the mean size). Their spread doesn't show this error, and how it's shared among the steps is unknown.", "That check is of clean faces. Among spectators only two values were checked, water's binding among O on Ru and CO's barrier to burning among O on Rh (with 0.44 of a layer, against the measured 0.5), and the mean absolute error was 0.18 eV (20% of the mean size) in rev-vdW-DF2, 0.33 (37%) in r²SCAN+rVV10, 0.18 (21%) in optB88-vdW and 0.27 (30%) in RPBE. These are too few for a pass.", "A lower arrangement may exist. A fragment that is no step's reactant has seldom had such a start.", "Of 161 random states and tops on covered faces, a search twice as long from another seed found one lower by over 0.1 eV for 29 (18%), by 1.12 eV at most, and only a higher one for 25. It found one for 1 of the 2 that had none.", "In 14 random cases with no spin in the narrower cells, VASP's r²SCAN+rVV10 gave the saddles' heights over their two ends within 0.008 eV of this program's on average (1.0% of their mean size), and 0.04 eV at worst."], "outcome": "The top is a saddle that was converged on DFT's forces, with a negative curvature along its mode. DFT relaxations from its two sides gave the structures before and after it. Those could stop at 0.05 eV/Å, so either may be a shelf and no true minimum. It's the highest point of a path of several stages, not all of which DFT followed. The reactants are still whole on both sides of this saddle, so it only changes how they're bound. ", "top_above_the_reactants_eV": {"covered": {"rev-vdW-DF2": 1.01, "r²SCAN+rVV10": 1.31, "optB88-vdW": 0.88, "RPBE": 0.19, "range": "1.12 eV, 132% of their mean size (0.43 eV without RPBE)"}, "clean": {"rev-vdW-DF2": 1.22, "r²SCAN+rVV10": 1.22, "optB88-vdW": 1.21, "RPBE": 1.51}}, "top_above_the_free_molecule_eV": {"covered": {"rev-vdW-DF2": -1.96, "r²SCAN+rVV10": -2.46, "optB88-vdW": -2.15, "RPBE": 1.03, "range": "3.49 eV, 184% of their mean size (0.50 eV without RPBE)", "signs": "differ, but only by RPBE's"}, "clean": {"rev-vdW-DF2": -2.01, "r²SCAN+rVV10": -2.77, "optB88-vdW": -2.12, "RPBE": 1.17}}, "rise_of_the_top_from_the_clean_face_eV": {"rev-vdW-DF2": 0.05, "r²SCAN+rVV10": 0.31, "optB88-vdW": -0.04, "RPBE": -0.14, "range": "0.45 eV, 333% of their mean size (0.35 eV without RPBE)", "signs": "differ"}, "rates": {"about": "By transition-state theory, at kT/h over the highest in free energy of the top and the two sides, with no tunnelling, diffusion or count of equivalent paths. Where two fragments meet, a constant is per site, and is to be multiplied by both coverages. The adsorbate's atoms vibrate harmonically on a rigid slab, with imaginary modes and those under 50 cm⁻¹ raised to that, which understates the entropy of what is loosely bound. They leave out the layer's own vibrations and the entropy of its arrangements. The products apart have no energy here, so no rise to them is counted.", "°C": [200, 300, 400], "forward": {"rev-vdW-DF2_zero_point_change_to_the_top_eV": -0.05, "rev-vdW-DF2_prefactor_over_the_top_at_300_°C_per_s": "1.6e+15", "log10_rate_constant_per_s": {"rev-vdW-DF2": [4.8, 6.7, 8.1], "r²SCAN+rVV10": [1.6, 4.1, 5.8], "optB88-vdW": [6.2, 7.9, 9.1], "RPBE": [13.0, 13.1, 13.1], "range": [11.4, 9.0, 7.3], "range_without_RPBE": [4.6, 3.8, 3.3]}}, "from_the_gas": {"about": "Of an ideal gas that is trapped at every collision, and then either leaves or takes this step, on 15 sites a nm².", "collisions_per_site_and_s_at_10_Pa": [3600.0, 3300.0, 3100.0], "log10_chance_per_collision": {"rev-vdW-DF2": [0.0, 0.0, 0.0], "r²SCAN+rVV10": [0.0, 0.0, 0.0], "optB88-vdW": [0.0, 0.0, 0.0], "RPBE": [-19.2, -17.7, -16.5], "range": [19.2, 17.7, 16.5], "range_without_RPBE": [0.0, 0.0, 0.0]}}}, "in_rev-vdW-DF2": {"apart": {"Ir(acac)3*": "C to 1 Al and 1 Ir; O to 1 Al (×2); C to 2 Ir; C to 1 Ir (×3); O to 1 Ir"}, "along_the_path": {"before": {"eV_against_the_top_on_the_structures_mesh": -0.86, "parting_Ir1–O29_Å": 2.01, "bonded": "O to 1 Al (×2); C to 1 Ir (×2)"}, "top": {"eV_against_the_top_on_the_structures_mesh": 0.0, "parting_Ir1–O29_Å": 2.02, "bonded": "Ir to 1 Al; O to 1 Al; C to 1 Ir (×2); O to 2 Al"}, "after": {"eV_against_the_top_on_the_structures_mesh": -0.95, "parting_Ir1–O29_Å": 2.01, "bonded": "Ir to 2 Al; O to 1 Al; C to 1 Ir (×2); O to 2 Al"}}, "at_the_top": {"bonds_to_the_slab_Å": {"Ir1–Al(l)": [2.86], "O7–Al(l)": [1.91], "C20–Ir(s)": [2.09], "O21–Al(l)": [1.85, 2.22], "C22–Ir(s)": [2.21]}, "own_bonds_Å": {"C2–C6": 1.48, "Ir1–O7": 2.1, "C6–O7": 1.35, "C6–C8": 1.38, "C8–C10": 1.43, "C10–C11": 1.5, "Ir1–O15": 2.01, "C10–O15": 1.28, "C16–C20": 1.51, "C20–O21": 1.49, "C20–C22": 1.52, "C22–C24": 1.44, "C24–C25": 1.51, "Ir1–O29": 2.02, "C24–O29": 1.28, "C30–C34": 1.51, "Ir1–O35": 2.07, "C34–O35": 1.28, "C34–C36": 1.4, "C36–C38": 1.4, "C38–C39": 1.5, "Ir1–O43": 1.99, "C38–O43": 1.29}, "bader_charge_e": -1.26, "bader_charges_e": {"Ir1": 1.17, "C2": 0.01, "C6": 0.57, "O7": -1.25, "C8": -0.01, "C10": 0.77, "C11": 0.0, "O15": -1.05, "C16": 0.03, "C20": 0.26, "O21": -1.28, "C22": -0.11, "C24": 0.75, "C25": 0.02, "O29": -1.09, "C30": 0.03, "C34": 0.73, "O35": -1.03, "C36": -0.05, "C38": 0.73, "C39": 0.03, "O43": -1.03}, "work_function_eV": {"the_layer_alone": 4.86, "with_it": 3.51}, "wavenumbers_cm-1": "143i 12 36 40 47 59 65 72 78 80 85 88 101 110 132 145 148 167 176 187 193 201 204 214 219 232 238 243 259 266 277 280 297 315 335 340 401 429 437 448 464 467 494 538 559 590 595 609 613 623 638 646 676 686 704 772 777 827 898 922 923 930 942 956 987 992 997 1003 1005 1011 1011 1014 1017 1019 1020 1055 1133 1160 1191 1208 1233 1254 1323 1334 1339 1340 1341 1347 1350 1375 1381 1395 1399 1399 1406 1411 1414 1418 1419 1420 1422 1424 1450 1461 1487 1511 1522 1553 2784 2902 2908 2926 2952 2952 2953 2955 2980 2984 3003 3011 3012 3013 3038 3041 3050 3051 3056 3097 3111", "structure_Å": "Ir1 0.00 0.00 3.42; C2 0.50 4.13 2.62; H3 -0.37 4.29 3.29; H4 1.31 4.82 2.87; H5 0.16 4.38 1.59; C6 0.91 2.71 2.71; O7 -0.07 1.83 2.40; C8 2.18 2.33 3.08; H9 2.89 3.15 3.21; C10 2.70 1.02 3.32; C11 4.17 0.83 3.57; H12 4.31 0.24 4.49; H13 4.70 1.78 3.64; H14 4.60 0.25 2.73; O15 2.01 -0.05 3.42; C16 -2.28 -3.48 3.06; H17 -1.66 -4.38 2.95; H18 -3.34 -3.78 2.96; H19 -2.12 -3.05 4.06; C20 -1.95 -2.45 2.00; O21 -0.50 -2.15 2.04; C22 -2.89 -1.26 2.02; H23 -3.91 -1.66 1.91; C24 -2.95 -0.17 2.97; C25 -4.28 0.46 3.26; H26 -4.65 0.06 4.22; H27 -4.17 1.55 3.36; H28 -5.01 0.24 2.47; O29 -1.98 0.29 3.66; C30 0.45 2.00 7.22; H31 0.69 1.62 8.22; H32 1.23 2.72 6.91; H33 -0.50 2.56 7.26; C34 0.34 0.90 6.20; O35 0.13 1.32 5.01; C36 0.48 -0.44 6.60; H37 0.68 -0.60 7.66; C38 0.36 -1.59 5.81; C39 0.52 -2.95 6.43; H40 1.34 -3.48 5.92; H41 -0.39 -3.54 6.26; H42 0.73 -2.89 7.50; O43 0.11 -1.64 4.55; Al(l) -0.12 -0.92 0.71; Al(l) -0.97 1.76 0.71; Ir(s) -2.16 -2.90 -0.03; Al(l) 0.25 -3.73 0.67; Ir(s) -2.60 -0.18 0.11"}}, "notes": ["Ir(acac)3* is taken as it lands from the gas, with no full bond from its Ir to the slab. A form with one may be much lower, and may be the one in which it lands on another face.", "On the clean face, the reactants are still whole on both sides of the saddle, so it only changes how they're bound.", "In RPBE the reactant lies above the free molecule at this structure, so barriers and rates from that state mean little there."], "run_times": ["a search for a fragment's layers with the learned potential PET-MAD (160 atoms): 3,839 s on 16 vCPUs (AMD EPYC).", "anneals by molecular dynamics, and relaxations with a learned potential, and not DFT (128 atoms): 118 s on one shared H100.", "relaxations with a learned potential, and not DFT (128 atoms): 1 s on one shared H100.", "rev-vdW-DF2 relaxation of a slab in our DFT code, 4 runs (128 atoms): 188 to 213 s each on 16 vCPUs (AMD EPYC).", "rev-vdW-DF2 single point on a slab in our DFT code, with a search for lower electronic states, 3 runs (128 atoms): 159 to 1,469 s each on 16 vCPUs (AMD EPYC, Intel Xeon).", "a search for a fragment's poses with the learned potential PET-MAD (171 atoms): 4,416 s on 16 vCPUs (Intel Xeon).", "a search for a step's saddles with the learned potential PET-MAD (171 atoms): 9,985 s on 16 vCPUs (Intel Xeon).", "rev-vdW-DF2 search for a saddle and its ends in our DFT code, with the learned potential PET-MAD choosing the steps (171 atoms): 19,264 s on 16 vCPUs (AMD EPYC).", "r²SCAN+rVV10 single point on a slab in our DFT code, with a search for lower electronic states, 2 runs (128 to 171 atoms): 450 to 882 s each on 16 vCPUs (Intel Xeon).", "optB88-vdW single point on a slab in our DFT code, with a search for lower electronic states, 2 runs (128 to 171 atoms): 97 to 243 s each on 16 vCPUs (AMD EPYC, Intel Xeon).", "RPBE single point on a slab in our DFT code, with a search for lower electronic states, 2 runs (128 to 171 atoms): 95 to 143 s each on 16 vCPUs (AMD EPYC, Intel Xeon).", "a run of our DFT code that needed more memory (171 atoms): 1,697 s on 16 vCPUs (Intel Xeon).", "rev-vdW-DF2 single point on a slab in our DFT code, with a search for lower electronic states (171 atoms): 1,243 s on 32 vCPUs (Intel Xeon).", "rev-vdW-DF2 force constants of an adsorbate by finite differences in our DFT code, 8 runs (171 atoms): 2,277 to 3,522 s each on 16 vCPUs (Intel Xeon)."]}